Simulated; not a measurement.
{"formula": "TaSb3O8", "space_group": "Pc", "property": "refractive index and optical absorption", "method": {"name": "r²SCAN by independent particles, moved to HSE06's gap, without excitons, local fields, phonons or spin–orbit coupling", "program": "dft", "known_error": "In our tests on 54 crystals with direct gaps over 1.2 eV, it missed the refractive index measured below the gap by 3% on average, while Abbe numbers were about a quarter too high, and absorption near the edge was often only half the measured."}, "notes": ["If p, d or f levels of Sb form a band edge, spin–orbit coupling mixes them, which can brighten a weak or forbidden transition, though not one that parity forbids, and can shrink the spread between polarisations.", "The onsets share the error of HSE06's gap. In our tests on 25 oxides of early transition metals to which it gave 2 to 4 eV, HSE06 missed the measured gap, mostly an edge of absorption, by 0.4 eV on average, and was usually too wide.", "Coordinates of k are in the reciprocal axes of the conventional cell.", "The remaining notes are on the crystal's structure and ground state.", "The gap in r²SCAN is typically 20 to 30% too narrow, by our tests."], "structure": {"cell": {"a": 4.896, "b": 5.506, "c": 12.825, "beta": 112.31}, "sites": [["Ta", "2a", 0, 0.1194, 0], ["Sb", "2a", 0.2938, 0.2239, 0.7512], ["Sb", "2a", 0.5074, 0.381, 0.5032], ["Sb", "2a", 0.7044, 0.2715, 0.2521], ["O", "2a", 0.1712, 0.3921, 0.9554], ["O", "2a", 0.2373, 0.1096, 0.4521], ["O", "2a", 0.3241, 0.0977, 0.1602], ["O", "2a", 0.4965, 0.4011, 0.6617], ["O", "2a", 0.5094, 0.4302, 0.3482], ["O", "2a", 0.6852, 0.0706, 0.8498], ["O", "2a", 0.7634, 0.3321, 0.0568], ["O", "2a", 0.8492, 0.1673, 0.5596]], "relaxed_in": "r²SCAN", "starting_structure": "a calculated one from the Materials Project"}, "values": {"refractive_index_at_long_wavelengths": 2.18, "electronic_permittivity": 4.75, "refractive_index_at_589_nm": 2.25, "refractive_index_at_589_nm_by_polarisation": {"along a": 2.18, "perpendicular to the ab plane": 2.27, "along b": 2.3}, "birefringence_at_long_wavelengths": 0.108, "birefringence_at_589_nm": 0.125, "abbe_number": 23, "onset_of_direct_absorption_at_1_per_μm_eV": 3.96, "onset_above_band_gap_eV": 0.45, "onset_of_direct_absorption_at_10_per_μm_eV": 4.39, "direct_absorption_at_589_nm_per_μm": 0, "efficiency_of_an_ideal_solar_cell_0.5_μm_thick_by_direct_absorption_percent": 0.1}, "ground_state": {"method": "r²SCAN", "program": "dft", "energy_above_hull_meV_per_atom": 0, "magnetic_order": "none"}, "notes_on_the_results": {"notes": ["Every transition is moved up by 0.77 eV, which makes the least direct gap 3.87 eV, as in HSE06. The band gap in HSE06 is 3.51 eV, and without phonons nothing is absorbed between the two.", "The transition across r²SCAN's least direct gap, at the zone-boundary point k = (0.5, 0.5, 0), is weak: its Kane energy 2|p|²/m is 0.55 eV, as a mean over polarisations. The first transition at that point whose mean Kane energy is 1 eV or more lies 1.69 eV higher.", "Some polarisation reaches 1 per μm at 3.89 eV, and at 4.06 eV all of them do, a spread of 0.17 eV. The first polarisation lies perpendicular to the bc plane and the last along c, 89° apart.", "Up to 11 eV, the mean ε₂, smoothed, has a peak of 7.1 at 6.8 eV.", "The remaining notes are on the crystal's structure and ground state.", "An estimate puts this formula's other structure higher. It rests on a stored DFT result in the DFT code's r²SCAN+D4, shifted by a fit to the scale of the DFT code's r²SCAN. Only the shift depends on a structure that a learned potential relaxed."]}, "run_times": {"this_property": ["HSE06 single point with band energies (24 atoms, 36 k-points, bands at 6 k-points): 79 s on 16 vCPUs (AMD EPYC).", "r²SCAN single point with independent-particle optics, 2 runs (24 atoms, 60 k-points): 54 s (1 k-point for the optics, 48 empty bands) and 14 min (80 empty bands) on 4 vCPUs (AMD EPYC).", "Together these used 82 vCPU-minutes."]}}